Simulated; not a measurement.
{"formula": "CaMg2As2", "space_group": "P-3m1", "property": "point defect", "of": {"defect": "interstitial Ca"}, "method": {"name": "HSE06 supercell at one k-point, with the atoms held where r²SCAN left them after a search in PBEsol, and corrected for its size", "program": "VASP 6.6.1, with our DFT code for the band gap and the permittivities, and pydefect 0.10.1 for the correction"}, "notes": ["Charges from +2 to 0 were calculated, in a supercell of 50 atoms whose images lie 10.4 Å apart. There, at one mean-value k-point, away from Γ, VASP relaxed six defect structures with PBEsol, and then, with r²SCAN, the best at each charge that the defect held. A relaxation stops, often at its first step in the second functional, once it is predicted to gain under 4 meV more in the first or 8 meV in the second, and that gain is counted. One that runs out of steps may have up to 50 meV left. The size correction (after Kumagai and Oba) uses a static permittivity of 13.2 to 15.6 by axis.", "Only its likeliest places were calculated, so a lower one may have been missed. Only the nearest neighbours are listed, so longer bonds may be left out.", "A shallow level's depth isn't the hybrid's own, since the model takes its mass and permittivity from the study in r²SCAN.", "The remaining notes are on the crystal's structure and ground state.", "The gap in r²SCAN is typically 20 to 30% too narrow, by our tests."], "caution": "Some of these results are doubtful; see the notes after them.", "structure": {"cell": {"a": 4.347, "c": 7.117}, "sites": [["Ca", "1a", 0, 0, 0], ["Mg", "2d", "1/3", "2/3", 0.3662], ["As", "2d", "1/3", "2/3", 0.7492]], "relaxed_in": "r²SCAN", "starting_structure": "a measured one from the Crystallography Open Database"}, "values": {"host_band_gap_eV": 1.91, "stable_charges": [2, 1, 0], "further_charges_may_be_stable": true, "transition_levels": [{"charges": "+2/+1", "above_valence_band_eV": 1.8, "below_conduction_band_eV": 0.11, "kind": "shallow donor"}, {"charges": "+1/0", "above_valence_band_eV": 1.88, "below_conduction_band_eV": 0.03, "kind": "shallow donor"}]}, "ground_state": {"method": "r²SCAN", "program": "our DFT code", "energy_above_hull_meV_per_atom": 0, "magnetic_order": "none"}, "notes_on_the_results": {"notes": ["VASP then ran HSE06 on two of the defect's structures and on the perfect cell, with the atoms held. Those are the states that were stable in r²SCAN or might become so, and the hybrid hasn't tested any other charge. The valence-band top is the perfect cell's highest level, moved by r²SCAN's step from its k-point to the true top, and the gap of 1.9 eV is HSE06's by our DFT code.", "As the Fermi level rises through the gap, the defect's charge goes from +2 to +1, then 0. (+2/+1) is shallow: no deeper state of its electron was found, and a hydrogen-like model with a calculated band mass of 0.39 free-electron masses binds it by roughly 0.11 eV. (+1/0) is shallow: no deeper state of its electron was found, and a hydrogen-like model with a calculated band mass of 0.39 free-electron masses binds it by roughly 0.028 eV. No negative state was found to be stable in the gap.", "Counting from the valence-band top, the study from r²SCAN's energies, in the same gap, has (+2/+1) shallow, about 0.11 eV from the conduction-band bottom by a hydrogen-like model; (+1/0) shallow, about 0.028 eV from the conduction-band bottom by a hydrogen-like model.", "At a charge of +2, it has 6 Mg at 2.93 Å, 6 As at 2.99 Å and 2 Ca at 3.63 Å.", "In HSE06 some of the charge is in a band at a charge of +1, so that state is left out.", "No run was made at a negative charge, since the search stops where PBEsol shows no level of the defect's own for more electrons, so such a state isn't ruled out.", "These further numbers aren't settled. A state at a charge of +1 isn't counted, since some of the charge is in a band. If it is counted, then by HSE06's own states, at +2 and +1, (+2/+1) lies 0.48 eV below the conduction-band bottom. The energy of so spread an electron depends on the cell. At its one k-point, the perfect crystal's lowest empty level lies 0.11 eV above the conduction-band bottom, and the electron gains up to 0.11 eV by exchange with itself."], "on_the_method": {"known_error": "This sort of defect wasn't checked systematically, but donors' levels deeper than 0.1 eV were 0.3 eV from measured ones on average, and anion vacancies' 0.5 eV."}}, "run_times": {"this_property": ["Our DFT code, r²SCAN single point (5 atoms, 108 k-points): 4 s on 4 vCPUs (AMD EPYC).", "Our DFT code, HSE06 single point with band energies (5 atoms, 108 k-points, bands at 2 k-points): 23 s on 16 vCPUs (AMD EPYC).", "Our DFT code, r²SCAN single point with band energies (5 atoms, 196 k-points, bands at 4 k-points): 5 s on 4 vCPUs (AMD EPYC).", "Our DFT code, r²SCAN DFPT Γ-point phonons, permittivity and Born charges with their ground state (5 atoms, 144 k-points, 405-point k-mesh for the density and further k-points of its own for the field's response): 19 s on 16 vCPUs (AMD EPYC).", "pydefect, finite-size charge corrections, 7 runs: 2 s each on 4 vCPUs (AMD EPYC), summing to 14 s.", "Its runs, timed or not, include those on the perfect crystal, and the semilocal search for the defect's structures."]}}